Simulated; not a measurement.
{"title": "A matched pair for the selective deposition of Ru: RuO₄, with no inhibitor, on W(110) and on SiO₂", "precursor": "RuO₄ [ruthenium tetroxide]", "co-reactant": "H₂ [hydrogen]", "series": ["Selective deposition: RuO₄ [ruthenium tetroxide], with no inhibitor, on two surfaces. The first is each member in turn, and the second is amorphous SiO₂ with 4.1 OH per nm²", "Selective deposition: each precursor, with no inhibitor, on two surfaces. The first is bare W(110), and the second is amorphous SiO₂ with 4.1 OH per nm²"], "method": "Plane-wave PAW DFT, on periodic slabs. Learned potentials quenched any glass and proposed the poses and paths, and r²SCAN+rVV10 refined the lowest, so it gives the structures, bond lengths and charges. The other functionals' energies are single points on those structures, with hybrids only where the slab has a gap. A lower pose or path may exist, and only a few sorts of first reaction were searched.", "known_errors": "Such calculations failed our test of whether they predict a measured selectivity. A kinetic rule, which we fixed beforehand, turned their energies into a call of growth on one surface, on the other, or with no selectivity. It was right for 22 of 50 published cases (44%), where always saying “no selectivity” is right for 25. Of the 25 selective cases it got 6 and had 3 backwards, and it called 9 of the other 25 selective. Where all the functionals agreed it was right for 19 of 38. On 24 further cases it got 11, as does that same guess. This tests the slabs, the energies and that rule together, and says nothing of any one energy's accuracy. The simpler comparisons of rates that are given here weren't tested themselves, and neither they nor the methods' agreement should be read as a forecast of whether or where a film grows. Each surface is one small, ideal patch, which is taken to stay as it is. A rate is that of the most reactive site that was found, however scarce, so a face with few such sites can seem as reactive as one with many. Steps, grain boundaries, dirt, later reactions, the precursor's decomposition in the gas and the growth of nuclei are left out, so a ratio of first steps' rates isn't a film's selectivity. This method's transition states missed our check against measurements: r²SCAN+rVV10 put 18 of 19, mostly of small molecules on silicon and metals, lower against the gas than experiments do, and was off by 0.38 eV on average (76% of their mean size, or 3.7 decades in a rate at 250 °C), and rev-vdW-DF2 by 0.30 eV (59%). A second check judged r²SCAN+rVV10's mean errors by pass marks that we fixed beforehand. Its measurements are mostly of small molecules, and its desorptions mostly of weakly bound ones, near 200 K. The 55 free-energy barriers to desorption from metals were 22% off, mostly too high, which passes, but is no better than guessing one value for all (rev-vdW-DF2 was 30% off, mostly too low, and misses). Without Au and Ag r²SCAN+rVV10's error is 32%, which would miss. The 31 on bare oxides and graphite were 18% off, which passes (rev-vdW-DF2 was 29% off, and misses). The 20 prefactors of desorption were 1.5 decades off, mostly too high, which only just passes, but is no better than guessing one value for all. The 16 free-energy barriers to a first reaction on metals were 26% off, mostly too low, which misses (rev-vdW-DF2 was 26% off, mostly too low, and misses). The 14 free-energy barriers to a layer's decomposition on metals were 51% off, mostly too high, which misses, and is no better than guessing one value for all (rev-vdW-DF2 was 50% off, and misses). The worst was four times too high, in a perfect layer that left its fragments no free site, and 3 more layers gave no value. The 10 chances that a precursor reacts at a collision were 4.2 decades off, too high in 8, which misses, and is no better than guessing one value for all (rev-vdW-DF2 was 4.0 decades off, too high in 8, and misses). About half of those references are our estimates from the dose that saturates a face, whereas the calculation is for its best site. The 12 chances that H₂ or CH₄ reacts at a collision with a metal were 1.6 decades off, too high in 12, which passes (rev-vdW-DF2 was 1.0 decades off, too high in 10, and passes). The 43 full layers' densities were 27% off, which misses. On metals the outcome was right for 42 of 43 molecules that react on heating, and 18 of 27 that leave whole, which misses. Another 5 of its slowest cases hadn't ended. No rate was checked for a precursor of Mo, Ru or Hf, on a native oxide, or for any precursor on a layer. The SiO₂ slab isn't in its lowest form. The values here count from the slab as it was prepared, unless they say otherwise.", "definitions": "Energies are electronic ones, in eV, with no zero-point term. A binding energy, a top and a reaction energy count from the surface and the molecule apart, and are negative where they lie lower. A reaction's top is its highest saddle, or what stands in for one, and its products may lie higher still. Its barrier is that top above the whole molecule's bound state, as it's given. No barrier was searched between that state and the gas or a path's start, so the desorption barrier is taken as the binding's size. A reaction's values are those of the site where its path was followed, and its product may lie lower at another. A table of the fastest reaction's rates takes each method's own fastest at each temperature. A star marks what is bound to the surface, and ·H a molecule or ligand that has taken up a hydrogen.", "rates": {"about": "Rates are by transition-state theory, from each named method's energies on r²SCAN+rVV10's structures, with a value for each temperature. The spread is the range of the methods' logarithms. rev-vdW-DF2 and optB88-vdW are close kin, so their agreement shows little. Gases are ideal, with their translation, rigid rotation, symmetry number and spin. Calculated vibrations are r²SCAN+rVV10's harmonic ones, of the whole molecule and of the surface's light atoms that it engages. A small imaginary one counts as real, and any under 50 cm⁻¹ is raised to that. Estimated vibrations come from a rule of ours, which turns a gas's rigid motions into soft vibrations and is fitted to calculated ones, so their prefactors are only typical ones. On 919 calculated states, most of them outside that fit, it misses the free energy's thermal part by 12% on average (about 13-fold in a rate at 280 °C), and by far more with bulky ligands, so it's shifted to match a like calculated state where there is one. Every site is taken to cover 0.2 nm², to match the calculated one, to ignore its neighbours and to trap each molecule that strikes it while it's empty. Desorption follows from that by detailed balance. “At once” marks a constant over kT/h, about 10¹³ s⁻¹, where this theory fails and no spread is given. A reaction's rate is how fast an unreacted site is converted for good, if that were its only reaction. A product can fall back until its by-product leaves, or until a further step uses it up, which is assumed to take a second. Only the time that a site spends unreacted is counted, so a rate can exceed that step's. A reaction with no barrier, whose product lies below the bound molecule, is taken straight from the gas, with no wait as that molecule, so its rate is an upper limit. An H atom that splits off an arriving molecule on a metal is assumed not to return. The rate includes the wait for a molecule, so it can't exceed the collisions, and methods that all reach that limit may still differ on the barrier. Tunnelling, other conformers and a weakly bound molecule's free gliding are left out, so the spread isn't the whole error. These are single steps on an ideal face, and not rates of growth.", "celsius": [150, 250, 350], "pressures_Pa": {"precursor": 10, "co-reactant": 100}}, "surfaces": {"W(110)": {"is": "bare W(110)", "work_function_eV": {"r²SCAN+rVV10": 4.99}}, "SiO₂": {"is": "amorphous SiO₂ with 4.1 OH per nm²", "note": "This is one patch of 1.5 nm² of one glass, whose sites differ from each other and from other patches'. It has strained small rings, and hollows about 5 Å deep.", "slab's_band_edges_from_the_vacuum_eV": {"r²SCAN+rVV10": {"highest_filled": -8.15, "lowest_empty": -1.93}, "HSE06-D3(BJ)": {"highest_filled": -9.09, "lowest_empty": -1.75}}}}, "precursor_on_the_clean_surfaces": {"W(110)": {"cell": "1.13 nm², 64 atoms before the gas, 3×3 k-points and 540 eV", "doubts": ["Some of these results are doubtful; see the notes after them."], "whole_molecule": {"held_by": "4 bonds between its O and the face's W and 4 bonds between its Ru and the face's W", "shortest_distances_Å": {"its O to the face's W": 1.83, "its Ru to the face's W": 2.57}, "its_most_stretched_bond": "Ru–O, by 20%", "bader_charge_of_the_bound_molecule_e": -2.88, "binding_energy_eV": {"r²SCAN+rVV10": -9.63, "rev-vdW-DF2": -8.67, "optB88-vdW": -8.72, "spread": "0.96 eV (10%)"}, "vibrations": "calculated", "desorption": {"log10_prefactor_per_second_at_250_C": 17.8, "log10_rate_constant_per_second": {"r²SCAN+rVV10": [-95.9, -74.1, -59.4], "rev-vdW-DF2": [-84.5, -64.9, -51.6], "optB88-vdW": [-85.2, -65.5, -52.1], "spread": [11.4, 9.2, 7.8]}}}, "fastest_reaction_by_r²SCAN+rVV10_at_250_C": {"equation": "RuO₄ → RuO₃* + O* (one of its paths)", "doubts": ["Some of these results are doubtful; see the notes after them."], "sort": "a reaction in which its Ru–O bond parts", "bader_charge_of_the_gas's_atoms_at_its_end_e": -3.35, "reaction_energy_eV": {"r²SCAN+rVV10": -10.44, "rev-vdW-DF2": -9.47, "optB88-vdW": -9.55, "spread": "0.97 eV (9%)"}, "vibrations": "calculated", "notes_on_the_results": {"doubts": ["No barrier was found on the path to its product, so its rate is an upper limit.", "Its path starts from a shallow minimum 2.95 eV above the bound molecule in r²SCAN+rVV10, so a molecule that has settled needs at least that much."]}}, "other_reactions": [{"equation": "RuO₄ → RuO₃* + O* (one of its paths)", "doubts": ["Some of these results are doubtful; see the notes after them."], "r²SCAN+rVV10": {"top_eV": -6.64, "reaction_energy_eV": -9.95}, "notes_on_the_results": {"doubts": ["One of its bonds parts where no saddle was located, so its saddle is that of another stage.", "Its saddle is very loose, or another motion's."]}}], "notes_on_the_results": {"doubts": ["The search for poses also met a reacted state (RuO₄ → RuO₂* + O* + O*) at about -11.9 eV in r²SCAN+rVV10, below the bound molecule and every product on the surface that is given. No path to it is given, so the molecule may be held more firmly than these values and rates suggest."]}}, "SiO₂": {"cell": "1.45 nm², 101 atoms before the gas, 1×1 k-points and 540 eV", "whole_molecule": {"held_by": "no bond or hydrogen bond, going by distances", "shortest_distances_Å": {"its Ru to the face's O": 3.24}, "bader_charge_of_the_bound_molecule_e": -0.02, "binding_energy_eV": {"r²SCAN+rVV10": -0.64, "rev-vdW-DF2": -0.49, "optB88-vdW": -0.7, "HSE06-D3(BJ)": -0.7, "ωB97M-V": -0.62, "spread": "0.21 eV (33%)"}, "vibrations": "calculated", "desorption": {"log10_prefactor_per_second_at_250_C": 15.2, "log10_rate_constant_per_second": {"r²SCAN+rVV10": [8.9, 10.1, 10.9], "rev-vdW-DF2": [10.6, 11.5, 12.1], "optB88-vdW": [8.2, 9.5, 10.4], "HSE06-D3(BJ)": [8.2, 9.6, 10.5], "ωB97M-V": [9.1, 10.3, 11.1], "spread": [2.4, 2.0, 1.7]}}}, "fastest_reaction_by_r²SCAN+rVV10_at_250_C": {"equation": "O–H* + RuO₄ → O–RuO₃(OH)*", "doubts": ["Some of these results are doubtful; see the notes after them."], "sort": "addition of the face's O–H to its oxo ligand", "lengths_at_its_top_Å": {"O–H, parting": 1.39, "H–O, forming": 1.07, "Ru–O, forming": 2.22}, "bader_charge_of_the_gas's_atoms_at_its_end_e": -0.1, "barrier_eV": {"r²SCAN+rVV10": 1.28, "rev-vdW-DF2": 1.2, "optB88-vdW": 1.24, "HSE06-D3(BJ)": 1.5, "ωB97M-V": 1.59, "spread": "0.39 eV (30%)"}, "top_eV": {"r²SCAN+rVV10": 0.64, "rev-vdW-DF2": 0.71, "optB88-vdW": 0.53, "HSE06-D3(BJ)": 0.81, "ωB97M-V": 0.97, "spread": "0.44 eV (69%)"}, "reaction_energy_eV": {"r²SCAN+rVV10": 0.51, "rev-vdW-DF2": 0.62, "optB88-vdW": 0.41, "HSE06-D3(BJ)": 0.64, "ωB97M-V": 0.67, "spread": "0.26 eV (51%)"}, "vibrations": "calculated", "log10_prefactor_per_second_at_250_C": 11.0, "notes_on_the_results": {"doubts": ["By r²SCAN+rVV10 at 250 °C its product mostly falls back, so its rate rests on the assumed further step, and would be higher if that is quicker."]}}}}, "co_reactant_on_the_clean_surface": {"W(110)": {"cell": "1.13 nm², 64 atoms before the gas, 3×3 k-points and 510 eV", "doubts": ["Some of these results are doubtful; see the notes after them."], "whole_molecule": {"held_by": "2 bonds between its H and the face's W", "shortest_distances_Å": {"its H to the face's W": 1.87}, "its_most_stretched_bond": "H–H, by 21%", "bader_charge_of_the_bound_molecule_e": -0.18, "binding_energy_eV": {"r²SCAN+rVV10": -0.57, "rev-vdW-DF2": -0.42, "optB88-vdW": -0.35, "spread": "0.22 eV (39%)"}, "vibrations": "calculated", "desorption": {"log10_prefactor_per_second_at_250_C": 14.7, "log10_rate_constant_per_second": {"r²SCAN+rVV10": [8.5, 9.7, 10.5], "rev-vdW-DF2": [10.3, 11.1, 11.7], "optB88-vdW": [11.1, 11.8, 12.3], "spread": [2.6, 2.1, 1.8]}}}, "fastest_reaction_by_r²SCAN+rVV10_at_250_C": {"equation": "H₂ → H* + H*", "sort": "scission of its H–H bond", "lengths_at_its_top_Å": {"H–H, parting": 1.04}, "bader_charge_of_the_gas's_atoms_at_its_end_e": -0.98, "barrier_eV": {"r²SCAN+rVV10": 0.03, "rev-vdW-DF2": 0.04, "optB88-vdW": 0.05, "spread": "0.02 eV"}, "top_eV": {"r²SCAN+rVV10": -0.55, "rev-vdW-DF2": -0.38, "optB88-vdW": -0.3, "spread": "0.25 eV (45%)"}, "reaction_energy_eV": {"r²SCAN+rVV10": -1.77, "rev-vdW-DF2": -1.44, "optB88-vdW": -1.34, "spread": "0.43 eV (24%)"}, "vibrations": "calculated"}, "log10_rate_of_the_fastest_reaction_per_site_per_second": {"r²SCAN+rVV10": [6.3, 6.2, 6.2], "rev-vdW-DF2": [6.3, 6.2, 6.1], "optB88-vdW": [6.2, 6.2, 6.1], "spread": [0.1, 0.0, 0.1]}, "notes_on_the_results": {"doubts": ["The bound molecule has a bond far longer than in the gas (H–H, by 21%), so it's only loosely called whole."]}}}, "comparison": {"about": "These are calculated steps on ideal slabs, and no forecast of whether or where a film grows, even where the methods agree. A rule that we built on such steps called 22 of 50 published cases of selective deposition rightly (44%), where always saying “no selectivity” gets 25. What follows comes from the same states as the rates above. The precursor's uptake is how often an empty site gains it for at least a second. Where the bound molecule stays that long, every collision is assumed to count, less any that a calculated saddle before that state turns back. Otherwise it's the collisions times the chance of its likeliest reaction that leaves its central atom there. It has a range where a product can fall back or carry that atom off, or where the whole molecule, if it ignored its neighbours, would fill most sites but leaves within a second, as the further step that uses that state up takes a second or no time. Where r²SCAN+rVV10 has a by-product leave within that second, its calculated exit is the further step, and gives no range.", "log10_of_the_precursor's_uptake_on_W(110)_over_that_on_SiO₂": {"r²SCAN+rVV10": ["11.3 to 23.4", "10.0 to 22.0", "9.1 to 21.1"], "rev-vdW-DF2": ["12.2 to 24.7", "10.7 to 23.1", "9.6 to 21.9"], "optB88-vdW": ["10.1 to 22.2", "9.0 to 21.1", "8.2 to 20.3"], "spread": [2.5, 2.0, 1.6]}, "at_250_C": "By r²SCAN+rVV10, on W(110) the precursor binds by 9.6 eV and stays, and is assumed to be taken up at every collision, which is an upper limit, as any barrier on its way in is left out. On SiO₂ the precursor is taken up by reacting (O–H* + RuO₄ → O–RuO₃(OH)*), at under 10^-10 s⁻¹, or at about 10^-6 s⁻¹ if that product, which can fall back, is used up at once. Its calculated uptake is at least tenfold faster on W(110) by all 3 methods."}, "run_times": {"about": "Measured hours of all the calculations that this pair draws on, most of which other records share. A card is a GPU.", "programs": ["dft", "dft", "PET-MAD-S 1.6.0", "simple-dftd3 1.7"], "r²SCAN+rVV10": {"core_hours": 448.58}, "rev-vdW-DF2": {"core_hours": 23.2}, "optB88-vdW": {"core_hours": 29.84}, "HSE06-D3(BJ)": {"core_hours": 0.04, "card_hours": 0.03}, "ωB97M-V": {"core_hours": 0.08, "card_hours": 0.05}, "searches, and other runs": {"core_hours": 63.03, "card_hours": 0.04}}}